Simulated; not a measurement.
{"formula": "Rh2Cu2Zn3", "space_group": "R-3m", "property": "Bader charges", "method": {"name": "r²SCAN, with Bader's analysis of the density", "program": "our DFT code", "known_error": "In our tests on over 100 crystals, our DFT code's and VASP's mean charges of an element differed by 0.01 e in the median, and by about 0.3 e at most, in perchlorates, where our DFT code's match a calculation with all the electrons."}, "notes": ["Sites are numbered by element in the order of the structure's list, and are given only where an element's atoms differ by 0.05 e or more.", "A Bader charge is not an oxidation state: in a salt it's usually smaller, and in an alloy it also counts how the atoms share the space.", "Our own script averages the atoms' charges, and gives any maximum of the density on a bond between two like atoms of a non-metal or metalloid to those atoms.", "Electrons between the atoms, as in an electride, count as an atom's unless the density has a maximum there."], "values": {"mean_charges_e": {"Rh": -0.55, "Cu": 0.0, "Zn": 0.37}, "charges_of_unlike_sites_e": {"Zn1": 0.41, "Zn2": 0.34}, "mean_basin_volumes_Å3": {"Rh": 16.4, "Cu": 12.1, "Zn": 11.1}}, "structure": {"cell": {"a": 4.15, "c": 18.154}, "sites": [["Rh", "6c", 0, 0, 0.2843], ["Cu", "6c", 0, 0, 0.14], ["Zn", "3a", 0, 0, 0], ["Zn", "6c", 0, 0, 0.4295]], "relaxed_in": "r²SCAN", "starting_structure": "a calculated one from the Alexandria database"}, "ground_state": {"method": "r²SCAN", "program": "our DFT code", "energy_above_hull_meV_per_atom": 89, "magnetic_order": "none"}, "run_times": {"this_property": ["Our DFT code, r²SCAN single point with Bader charges (7 atoms, 1,323 k-points): 24 s on 4 vCPUs (AMD EPYC)."]}}